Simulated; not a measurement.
{"conductor": "Os2Al3 (Os2Al3 type)", "space_group": "I4/mmm (139)", "shape": "a free-standing (001) film with both faces ending in Al that, as cut, lies 1.26 Å above the next layer, of Os", "atoms_in_the_bare_cut's_repeat": "Al6Os4", "nominal_thickness_nm_at_r²SCAN's_lattice": 1.42, "series": ["The (001) films of Os2Al3 (Os2Al3 type) with both faces ending in Al that, as cut, lies 1.26 Å above the next layer, of Os"], "about": "The ballistic conductance counts the channels that are open along the current, with the atoms at rest. It's the most that this perfect periodic structure could pass, with ideal contacts, and isn't a resistivity: a real line conducts far less once it's longer than a mean free path, and roughness can scatter its surface's states most.", "method": "Plane-wave PAW DFT in VASP, in r²SCAN, PBEsol, RPBE and PBEsol+SOC, at 450 eV, with the datasets Al and Os, about 15 Å of vacuum and no dipole correction. The structure is r²SCAN's, and in PBEsol and RPBE it's scaled evenly to that method's own bulk volume, without being relaxed again. PBEsol+SOC adds spin–orbit coupling to PBEsol's converged potential, without further self-consistency. The self-consistent run, which gives the work function, has a Gaussian smearing of 0.06 eV, and k-points that span 60 Å or more. In its fixed potential we took the bands and their slopes at 288 k-points in r²SCAN, on a mesh that is 2 times as fine near the Fermi level. Our own script then continued each level linearly across its cell of that mesh, found the chemical potential at 300 K, and averaged the number of open channels over the electrons' energies. The bulk's values are calculated likewise, along the same direction. The nominal thickness is that of a layer that holds the conductor's atoms at the bulk's mean volume for an atom. The excess energy is at 0 K, over as much of the bulk crystal as its atoms make. 1 fΩ m² is 10⁻¹⁵ Ω m², and one quantum is 77.5 µS.", "structure_found_by": "It's a flat cut through the crystal. It keeps r²SCAN's bulk lattice along its plane, in the shortest repeat. PBEsol relaxed all its atoms, both as cut and from a shaken start with no symmetry. The shaken one ended no lower, to within 5 meV, so r²SCAN then relaxed the other. Longer repeats and other packings weren't searched, so it needn't be the lowest form, and a real film might reconstruct or break up. r²SCAN's relaxation has 0.1 eV of smearing, and k-points that span 40 Å or more. With those it also tried a start with parallel moments and one with mixed signs. No moment of 0.1 μB stayed that lowers the cell by 3 meV, so the final runs start with no spin.", "tests": "Our sums gave free electrons' exact conductance within 1% in one, two and three dimensions, but they can miscount at a node or a small gap, usually upwards, unless the mesh there is very fine. Several metals' bulk conductances are within about 1% of those that a second code, our DFT code, gave by another method, and CoSi's and CuAl2's within 3%. A finer mesh moved most tested bulks' by at most about 1%. In seven films, of Cu, Ru, Mo, NiAl, MoP, CoSi and NbAs, a cutoff of 600 eV, 5 Å more vacuum, denser k-points or a finer mesh for the bands moved r²SCAN's conductance by at most 1.1%, its excess energy by 0.4% and its work function by 0.03 eV (0.7%). ", "lab_check": "The conductance hasn't been checked against measurements. The work functions missed our check, on 24 clean faces of ten elements, in films of 1.5 nm or more, against Derry, Kern and Worth's recommended values (as arXiv:1902.07811 quotes them). On average r²SCAN's were 0.28 eV (5.9%) off, PBEsol's 0.20 eV (4.2%) and RPBE's 0.41 eV (8.7%), mostly too low, where our mark was 5%. Their changes between faces were 38 to 43% off, against a mark of 35%, though about 89% had the right sign.", "results": {"r²SCAN": {"ballistic_conductance_along": {"[010]": {"in_quanta_of_2e2_over_h_per_nm_of_width": 9.37, "per_area_of_the_cross_section_per_fOhm_m2": 0.513, "the_bulk's_per_fOhm_m2": 0.534, "over_the_bulk's": 0.96, "quanta_with_the_chemical_potential_shifted_by_eV": {"-0.2": 11.3, "-0.1": 10.2, "+0.1": 8.49, "+0.2": 8.04}, "conductivity_over_the_bulk's_if_all_states_had_one_lifetime": 1.08}, "[110]": {"in_quanta_of_2e2_over_h_per_nm_of_width": 9.21, "per_area_of_the_cross_section_per_fOhm_m2": 0.504, "the_bulk's_per_fOhm_m2": 0.558, "over_the_bulk's": 0.903, "quanta_with_the_chemical_potential_shifted_by_eV": {"-0.2": 11.2, "-0.1": 10.1, "+0.1": 8.27, "+0.2": 7.79}, "conductivity_over_the_bulk's_if_all_states_had_one_lifetime": 1.08}}, "density_of_states_at_the_chemical_potential_per_eV_and_atom_of_the_conductor": 0.225, "the_bulk's_density_of_states": 0.296, "work_function_eV": 3.23, "excess_energy_eV_per_atom": 0.189, "excess_energy_per_nominal_surface_J_m2": 1.57}, "PBEsol": {"lengths_scaled_by": 0.9995, "ballistic_conductance_along": {"[010]": {"in_quanta_of_2e2_over_h_per_nm_of_width": 9.59, "per_area_of_the_cross_section_per_fOhm_m2": 0.525, "the_bulk's_per_fOhm_m2": 0.558, "over_the_bulk's": 0.941, "quanta_with_the_chemical_potential_shifted_by_eV": {"-0.2": 12.8, "-0.1": 10.5, "+0.1": 8.65, "+0.2": 7.98}, "conductivity_over_the_bulk's_if_all_states_had_one_lifetime": 1.09}, "[110]": {"in_quanta_of_2e2_over_h_per_nm_of_width": 9.48, "per_area_of_the_cross_section_per_fOhm_m2": 0.519, "the_bulk's_per_fOhm_m2": 0.579, "over_the_bulk's": 0.895, "quanta_with_the_chemical_potential_shifted_by_eV": {"-0.2": 12.7, "-0.1": 10.4, "+0.1": 8.47, "+0.2": 7.76}, "conductivity_over_the_bulk's_if_all_states_had_one_lifetime": 1.09}}, "density_of_states_at_the_chemical_potential_per_eV_and_atom_of_the_conductor": 0.242, "the_bulk's_density_of_states": 0.339, "work_function_eV": 3.3, "excess_energy_eV_per_atom": 0.197, "excess_energy_per_nominal_surface_J_m2": 1.64}, "RPBE": {"lengths_scaled_by": 1.0121, "ballistic_conductance_along": {"[010]": {"in_quanta_of_2e2_over_h_per_nm_of_width": 9.37, "per_area_of_the_cross_section_per_fOhm_m2": 0.507, "the_bulk's_per_fOhm_m2": 0.537, "over_the_bulk's": 0.944, "quanta_with_the_chemical_potential_shifted_by_eV": {"-0.2": 12.3, "-0.1": 10.3, "+0.1": 8.43, "+0.2": 7.89}, "conductivity_over_the_bulk's_if_all_states_had_one_lifetime": 1.1}, "[110]": {"in_quanta_of_2e2_over_h_per_nm_of_width": 9.24, "per_area_of_the_cross_section_per_fOhm_m2": 0.5, "the_bulk's_per_fOhm_m2": 0.557, "over_the_bulk's": 0.896, "quanta_with_the_chemical_potential_shifted_by_eV": {"-0.2": 12.2, "-0.1": 10.2, "+0.1": 8.23, "+0.2": 7.63}, "conductivity_over_the_bulk's_if_all_states_had_one_lifetime": 1.1}}, "density_of_states_at_the_chemical_potential_per_eV_and_atom_of_the_conductor": 0.251, "the_bulk's_density_of_states": 0.349, "work_function_eV": 3.18, "excess_energy_eV_per_atom": 0.169, "excess_energy_per_nominal_surface_J_m2": 1.37}, "PBEsol+SOC": {"lengths_scaled_by": 0.9995, "ballistic_conductance_along": {"[010]": {"in_quanta_of_2e2_over_h_per_nm_of_width": 9.66, "per_area_of_the_cross_section_per_fOhm_m2": 0.529, "the_bulk's_per_fOhm_m2": 0.565, "over_the_bulk's": 0.935, "quanta_with_the_chemical_potential_shifted_by_eV": {"-0.2": 13.9, "-0.1": 11.1, "+0.1": 8.67, "+0.2": 7.75}, "conductivity_over_the_bulk's_if_all_states_had_one_lifetime": 1.24}, "[110]": {"in_quanta_of_2e2_over_h_per_nm_of_width": 9.1, "per_area_of_the_cross_section_per_fOhm_m2": 0.498, "the_bulk's_per_fOhm_m2": 0.554, "over_the_bulk's": 0.898, "quanta_with_the_chemical_potential_shifted_by_eV": {"-0.2": 13.3, "-0.1": 10.5, "+0.1": 8.05, "+0.2": 7.07}, "conductivity_over_the_bulk's_if_all_states_had_one_lifetime": 1.24}}, "density_of_states_at_the_chemical_potential_per_eV_and_atom_of_the_conductor": 0.26, "the_bulk's_density_of_states": 0.395}}, "agreement_on_the_conductance_per_area": {"[010]": {"range_across_methods_as_percent_of_their_mean": 4, "it_is": "below the bulk's in every method"}, "[110]": {"range_across_methods_as_percent_of_their_mean": 4, "it_is": "below the bulk's in every method"}}, "inside_the_film": {"about": "In r²SCAN. The shares of the conductance along [010] weigh each state by its projections on the atoms' spheres, which favour d orbitals.", "layers": 10, "spacings_of_the_top_layers_in_the_bulk_and_here_A": [[1.262, 1.163], [1.513, 1.557], [1.513, 1.488]], "percent_of_the_conductance_by_layer_from_the_top": [["Al", 1.7], ["Os", 26.0], ["Al", 0.8], ["Os", 19.9], ["Al", 1.6], ["Al", 1.6], ["Os", 19.9], ["Al", 0.8], ["Os", 26.0], ["Al", 1.7]]}, "structure_in_r²SCAN": {"repeat_A": [[3.1062, 0.0, 0.0], [0.0, 3.1062, 0.0]], "currents'_directions": {"[010]": [1.0, 0.0, 0.0], "[110]": [0.707, -0.707, 0.0]}, "atoms_A": [["Al", 1.553, 1.553, 7.572], ["Os", 0.0, 0.0, 8.735], ["Al", 1.553, 1.553, 10.292], ["Os", 0.0, 0.0, 11.78], ["Al", 1.553, 1.553, 13.048], ["Al", 0.0, 0.0, 14.552], ["Os", 1.553, 1.553, 15.82], ["Al", 0.0, 0.0, 17.308], ["Os", 1.553, 1.553, 18.865], ["Al", 0.0, 0.0, 20.028]]}, "run_times": ["r²SCAN relaxation of a bulk crystal, in VASP, 2 runs (5 atoms): 570 to 587 s each on 16 vCPUs (AMD EPYC, Intel Xeon).", "r²SCAN bands of a bulk crystal, in VASP (5 atoms): 2,963 s on 32 vCPUs (AMD EPYC).", "PBEsol relaxation of a bulk crystal, in VASP, 2 runs (5 atoms): 87 to 147 s each on 16 vCPUs (AMD EPYC).", "PBEsol bands of a bulk crystal, in VASP (5 atoms): 611 s on 32 vCPUs (AMD EPYC).", "RPBE relaxation of a bulk crystal, in VASP, 2 runs (5 atoms): 107 to 230 s each on 16 vCPUs (AMD EPYC).", "RPBE bands of a bulk crystal, in VASP (5 atoms): 566 s on 32 vCPUs (AMD EPYC).", "PBEsol bands with spin–orbit coupling of a bulk crystal, in VASP (5 atoms): 3,142 s on 32 vCPUs (Intel Xeon).", "PBEsol relaxation of a film, in VASP, 2 runs (10 atoms): 67 to 265 s each on 16 vCPUs (AMD EPYC, Intel Xeon).", "r²SCAN relaxation of a film, in VASP (10 atoms): 205 s on 16 vCPUs (AMD EPYC).", "r²SCAN single point of a film, in VASP, 2 runs (10 atoms): 333 to 455 s each on 16 vCPUs (AMD EPYC, Intel Xeon).", "r²SCAN bands of a film, in VASP (10 atoms): 938 s on 16 vCPUs (AMD EPYC).", "r²SCAN single point of a bulk crystal, in VASP (5 atoms): 436 s on 16 vCPUs (Intel Xeon).", "PBEsol bands of a film, in VASP (10 atoms): 400 s on 16 vCPUs (AMD EPYC).", "PBEsol single point of a bulk crystal, in VASP (5 atoms): 243 s on 16 vCPUs (AMD EPYC).", "RPBE bands of a film, in VASP (10 atoms): 461 s on 16 vCPUs (AMD EPYC).", "RPBE single point of a bulk crystal, in VASP (5 atoms): 211 s on 16 vCPUs (Intel Xeon).", "PBEsol bands with spin–orbit coupling of a film, in VASP (10 atoms): 1,943 s on 16 vCPUs (Intel Xeon)."]}